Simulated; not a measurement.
{"formula": "Ca(NH3)(H5BN)2", "space_group": "P2_1/c", "property": "band gap under pressure", "method": {"name": "r²SCAN+rVV10, from cells of slightly less and more volume with the shape and atoms relaxed, at 0 K", "program": "dft", "known_error": "In our tests of r²SCAN on nine mostly stiff crystals without moments, the gap's dE/d ln V was on average 1.0 eV from the measured one and its dE/dP 7 meV per GPa, though a soft crystal's error per GPa can be many times that."}, "notes": ["Its molecules, chains or layers are only weakly bound to one another, so the modulus, and any slope per GPa, is rough.", "The remaining notes are on the crystal's structure and ground state.", "The gap in r²SCAN+rVV10 is typically 20 to 30% too narrow, by our tests."], "caution": "Some of these results are doubtful; see the notes after them.", "structure": {"cell": {"a": 10.09, "b": 7.017, "c": 9.876, "beta": 117.35}, "sites": [["Ca", "4e", 0.2076, 0.2217, 0.4002], ["B", "4e", 0.1057, 0.5871, 0.735], ["B", "4e", 0.3483, 0.0973, 0.7325], ["N", "4e", 0.0377, 0.7426, 0.6148], ["N", "4e", 0.2823, 0.5412, 0.5155], ["N", "4e", 0.4209, 0.1115, 0.6244], ["H", "4e", 0.0465, 0.0664, 0.1797], ["H", "4e", 0.0309, 0.7037, 0.5128], ["H", "4e", 0.0971, 0.6341, 0.1439], ["H", "4e", 0.0831, 0.6141, 0.8467], ["H", "4e", 0.2147, 0.152, 0.6669], ["H", "4e", 0.2664, 0.5622, 0.6091], ["H", "4e", 0.2433, 0.5626, 0.7893], ["H", "4e", 0.2312, 0.6523, 0.444], ["H", "4e", 0.3476, 0.5662, 0.2743], ["H", "4e", 0.3934, 0.5601, 0.5511], ["H", "4e", 0.4702, 0.5123, 0.1195], ["H", "4e", 0.4112, 0.2012, 0.846], ["H", "4e", 0.4981, 0.7125, 0.8432]], "relaxed_in": "r²SCAN+rVV10", "starting_structure": "a measured one from the Crystallography Open Database"}, "values": {"gap_slope_with_pressure_meV_per_GPa": 81.4, "gap_slope_with_log_volume_eV": -1.31, "least_direct_gap_slope_with_log_volume_eV": 0.91, "hydrostatic_bulk_modulus_GPa": 16.2}, "ground_state": {"method": "r²SCAN+rVV10", "program": "dft", "energy_above_hull_meV_per_atom": 22, "band_gap_eV": 5.01, "magnetic_order": "none"}, "notes_on_the_results": {"notes": ["With 2% less and more volume (steps of 0.02 in ln V), and the shape and atoms relaxed, the pressure changes by +0.35 and −0.30 GPa, which is a bulk modulus of 16.2 GPa. Each 1% of volume changes a by 0.26%, b by 0.52% and c by 0.29%, and the angles too.", "The r²SCAN+rVV10 gap changes by +26 meV when squeezed and by −27 meV when stretched, so dE/d ln V is −1.31 eV and dE/dP is 81.4 meV per GPa.", "The least direct gap changes by −18 meV when squeezed and by +18 meV when stretched, so its dE/d ln V is 0.91 eV and its dE/dP is −56.0 meV per GPa.", "A slope of under 1 eV in the volume is within the method's error, so even its sign is unsure.", "The remaining notes are on the crystal's structure and ground state.", "Its volume ends 9% smaller than in the measured structure from which it began. The calculation leaves out thermal and zero-point expansion."]}, "run_times": {"this_property": ["r²SCAN+rVV10 relaxation in a fixed cell, 7 runs (76 atoms, 72 k-points): from 28 s (2 steps) to 67 s (7 steps) on 16 vCPUs, summing to 5.9 min.", "r²SCAN+rVV10 single point with band energies, 3 runs (76 atoms, bands at 43 k-points): from 14 s (24 k-points) to 20 s (16 k-points) on 16 vCPUs (AMD EPYC), summing to 52 s.", "Together these used 1.8 vCPU-hours."]}}